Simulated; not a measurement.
{"formula": "GaSbO3", "space_group": "Cc", "property": "Mössbauer parameters", "of": {"nucleus": "121Sb"}, "method": {"name": "r²SCAN", "program": "dft", "known_error": "In our tests its isomer shifts missed 16 measured ones by 0.5 mm/s on average, and its quadrupole couplings missed 83 measured ones of various elements, three of them Sb's, by 10% in the median."}, "notes": ["The parameters are for atoms at rest. Velocities are for the γ ray of 37.13 keV. The coupling is eQVzz, for the ground level's tabulated quadrupole moment Q of −543 mb (Stone, IAEA, INDC(NDS)-0833, 2021).", "The isomer shift is against InSb, from the density at the nucleus by a straight line that is fitted to the measured shifts of 16 sites. In our tests that line put InSb itself at +0.47 mm/s, and not at zero. How well it ranks similar crystals hasn't been tested.", "Spin–orbit coupling is left out, which can move the gradients at and beside Sb. In our tests it moved some heavy elements' by next to nothing, and Bi's in Bi₂Se₃ by over half.", "The remaining notes are on the crystal's structure and ground state.", "The gap in r²SCAN is typically 20 to 30% too narrow, by our tests."], "values": {"sites": {"Sb": {"isomer_shift_mm_per_s": -5.3, "quadrupole_coupling_mm_per_s": 15.29, "Vzz_1e21_V_per_m2": -34.9, "asymmetry": 0.1, "Vzz_axis": "at 19° to its shortest bond (to O)"}}}, "structure": {"cell": {"a": 10.311, "b": 5.577, "c": 5.549, "beta": 111.82}, "sites": [["Ga", "4a", 0, 0.1731, 0], ["Sb", "4a", 0.2072, 0.3154, 0.633], ["O", "4a", 0.0574, 0.085, 0.3465], ["O", "4a", 0.0766, 0.4371, 0.9093], ["O", "4a", 0.3078, 0.3545, 0.3731]], "relaxed_in": "r²SCAN", "starting_structure": "a calculated one from the Alexandria database"}, "ground_state": {"method": "r²SCAN", "program": "dft", "energy_above_hull_meV_per_atom": 67, "magnetic_order": "none"}, "notes_on_the_results": {"notes": ["By Löwdin's projections, Sb's valence shell holds 1.69 s and 1.81 p electrons, of which the p orbital along the axis of Vzz holds 0.78 electrons, and the two across it 0.51 each on average. These counts move charge from anions to cations, so they compare only between sites with like neighbours, and to about 0.03 electron. In our tests such counts followed large changes of a gradient, but not always those of about 10%. In a few test crystals an s electron was worth about −19 mm/s of shift, and a p electron +1."]}, "run_times": {"this_property": ["r²SCAN single point with electric field gradients (10 atoms, 280 k-points): 19 s on 4 vCPUs (AMD EPYC).", "r²SCAN single point (10 atoms, 280 k-points): 27 s on 4 vCPUs (AMD EPYC).", "Together these used 3.1 vCPU-minutes."]}}